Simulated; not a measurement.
{"formula": "KClO4", "space_group": "Pnma", "property": "the electronic and static permittivities, Born charges and optical vibrations at Γ", "method": {"name": "the dielectric response, starting from the crystal as relaxed in revPBE", "program": "our DFT code", "run_in": "revPBE", "as_run": ["Our DFT code calculated the response to a field and the vibrations at Γ by perturbation theory in revPBE, for the relaxed crystal."], "by_quantity": ["birefringence: revPBE, of the electrons alone, at long wavelengths; in size", "refractive index: revPBE, of the electrons alone, at long wavelengths"], "in_general": "Perturbation theory gives the electronic permittivity and, except in most magnets, the Born charges. Where it can't take the ground state's functional, another stands in. Harmonic vibrations give the ions' part. Against measurements, r²SCAN's electronic permittivity was typically 5% off (HSE06's 2%), at worst 31% high or 66% low, and the top frequency 3%. Across 120 crystals, r²SCAN's static permittivity was typically 4% off below 20, and 21% above. Our DFT code gives the electrons' response and force constants. A repeat uses VASP. Our own scripts take slopes where runs give only forces or Berry phases, impose symmetry and sum rules, find the modes, and apply Gonze and Lee's formulas."}, "notes": ["Our DFT code calculated the response to a field and the vibrations at Γ by perturbation theory in revPBE, for the relaxed crystal."], "caution": "Some of these results are doubtful; see the notes after them.", "structure": {"cell": {"a": 9.626, "b": 5.954, "c": 7.737}, "sites": [["K", "4c", 0.178, 0.25, 0.1677], ["Cl", "4c", 0.07, 0.25, 0.6955], ["O", "4c", 0.1788, 0.25, 0.5622], ["O", "4c", 0.4321, 0.25, 0.8834], ["O", "8d", 0.0862, 0.0482, 0.8053]], "relaxed_in": "revPBE", "starting_structure": "a measured one from the Crystallography Open Database"}, "values": {"electronic_permittivity": 2.01, "static_permittivity": null, "refractive_index": 1.419, "birefringence": 0.005, "lowest_optical_vibration_at_Γ_in_cm⁻¹": 26, "highest_vibration_at_Γ_without_the_longitudinal_shift_in_cm⁻¹": 1125, "highest_vibration_at_Γ_with_the_longitudinal_shift_in_cm⁻¹": 1130}, "notes_on_the_results": {"notes": ["Electronic permittivity ε∞, with the ions held: 2.01 along a, 2.02 along b and 2.01 along c, with a mean of 2.01. Well below the gap and above the vibrations, the mean gives a refractive index of 1.419, and the birefringence is 0.005.", "Born charges in e, as means over directions: K +1.24, Cl +3.00, O1 −1.05 (principal values −1.76, −0.69 and −0.68), O2 −1.00 (principal values −1.75, −0.65 and −0.61), O3 −1.09 (principal values −1.86, −0.72 and −0.69).", "The static permittivity is too unsure to count as a result. A polar vibration, at 26 cm⁻¹, is too near zero to tell whether the crystal would distort, since for such a vibration a real frequency under 29 cm⁻¹ can't be told from an imaginary one. As calculated, the static permittivity would be 9.09 along a, 20.4 along b and 8.92 along c, with a mean of 12.8. The polar vibrations' mean frequency, weighted by what each adds and taken over inverse squares, is only roughly 35 cm⁻¹.", "Optical vibrations at Γ, without the longitudinal shift, run from 26 to 1125 cm⁻¹, and number 69. The lowest one's kinetic energy is 70% O and 27% K, and the highest one's 55% O and 45% Cl. With the field that a long polar wave brings, the highest frequency in any direction is 1130 cm⁻¹."], "on_the_method": {"caveats": ["The static permittivity is too unsure to count as a result. A polar vibration, at 26 cm⁻¹, is too near zero to tell whether the crystal would distort, since for such a vibration a real frequency under 29 cm⁻¹ can't be told from an imaginary one."]}}, "run_times": {"this_calculation": ["Our DFT code, revPBE DFPT Γ-point phonons, permittivity and Born charges with their ground state (24 atoms, 24 k-points, 24-point k-mesh for the density and further k-points of its own for the field's response): 1.7 min on 16 vCPUs (Intel Xeon)."]}}